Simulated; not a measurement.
{"formula": "CsHgF3", "space_group": "Pm-3m", "property": "electric field gradients and quadrupole couplings", "method": {"name": "r²SCAN", "program": "dft", "known_error": "In our tests on 74 crystals, 83 quadrupole couplings of various elements lay typically 10% from the measured ones, and within 25% four times in five, though small ones can be far off."}, "notes": ["The gradients are for atoms at rest. Vzz is the tensor's principal value of largest size.", "Spin–orbit coupling is left out, which can move the gradients at and beside Hg. In our tests it moved some heavy elements' by next to nothing, and Bi's in Bi₂Se₃ by over half.", "The remaining notes are on the crystal's structure and ground state.", "The gap of a halide in r²SCAN is typically 25 to 35% too narrow, by our tests.", "With spin–orbit coupling a gap in r²SCAN is usually too narrow, so it needn't be nearer the real one than the gap without."], "values": {"sites": {"Cs": {"Vzz_1e21_V_per_m2": 0.0}, "Hg": {"Vzz_1e21_V_per_m2": 0.0}, "F": {"Vzz_1e21_V_per_m2": 12.0, "asymmetry": 0.0, "Vzz_axis": "along ⟨100⟩ (towards a neighbouring Hg)"}}}, "structure": {"cell": {"a": 4.586}, "sites": [["Cs", "1a", 0, 0, 0], ["Hg", "1b", 0.5, 0.5, 0.5], ["F", "3c", 0, 0.5, 0.5]], "relaxed_in": "r²SCAN", "starting_structure": "a calculated one from the Alexandria database"}, "ground_state": {"method": "r²SCAN", "program": "dft", "energy_above_hull_meV_per_atom": 0, "magnetic_order": "none"}, "notes_on_the_results": {"notes": ["Among the atoms of F, Vzz lies along 3 different directions.", "By Löwdin's projections, F's p orbital along the axis of Vzz holds 1.80 electrons, and the two across it 1.93 each on average. These counts move charge from anions to cations, so they compare only between sites with like neighbours, and to about 0.03 electron. In our tests an imbalance of under 0.2 electron followed the gradient poorly.", "The remaining notes are on the crystal's structure and ground state.", "The crystal's relaxation began in space group R-3c with 10 atoms in the primitive cell, and ended within 0.03 Å of the higher symmetry of space group Pm-3m."]}, "run_times": {"this_property": ["r²SCAN single point with electric field gradients (5 atoms, 500 k-points): 6 s on 4 vCPUs (Intel Xeon).", "r²SCAN single point (5 atoms, 500 k-points): 6 s on 4 vCPUs (Intel Xeon).", "Together these used 48 vCPU-seconds."]}}